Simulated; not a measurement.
{"formula": "Ca3SnO", "space_group": "Pm-3m", "property": "barrier to an ion's migration", "of": {"ion": "O", "charge": -2, "mechanism": "interstitial", "path": "the easiest"}, "method": {"name": "r²SCAN in a supercell, on paths from nudged elastic bands in the learned potential PET-MAD", "program": "The DFT code, with UPET 0.3.1 and ASE 3.30 for the paths", "known_error": "For insulators' own interstitials we have compared only four barriers with measurements, and plain r²SCAN was 0.2 to 0.4 eV too low for F in three fluorites, and 0.06 for Ag in AgBr."}, "notes": ["The barrier is the least energy, above the lowest form of one isolated interstitial, at which the hops that were found join into an endless path. The energy to make the interstitial, its binding to other defects, and zero-point motion are left out.", "The potential's own values, the hops' lengths and the size corrections come from structures that the learned potential PET-MAD relaxed and DFT didn't. The potential was trained on r²SCAN, and has no notion of charge.", "Each energy has its own size correction, for the strain between the defect and its periodic copies, which the potential finds in a cell of 320 atoms.", "Fixed settings of the search for hops, unless a run says otherwise: BFGS relaxes the defect's forms to 0.015 eV/Å or for 150 steps, whichever comes first. A band starts with 5 to 9 images between its ends, and has springs of 1 eV/Å² and the improved tangent. FIRE moves it to 0.3 eV/Å or for 25 steps, and then, with its top image climbing and looser limits for the others, to 0.04 eV/Å or for 80 steps. A band that passes a resting place is split there. A top image that hasn't settled is then moved on its own, by BFGS. A hop is given up if its ends relax to other places, if over 0.12 eV/Å is left on its top image, or if an atom jumps over 2.2 Å between images. In a larger cell BFGS relaxes each form and saddle to 0.01 eV/Å or for 110 steps, with a saddle kept from moving along its band. Any band still running 120 minutes into the search is stopped, and so is any relaxation at 180 minutes.", "Fixed settings of DFT's correction of a hop: it takes up to 10 quasi-Newton steps, which start from the potential's force constants and move no atom over 0.2 Å. They end once the next is predicted to change the energy by under 0.02 eV, or 0.06 after the last that is allowed, and that change is added. A saddle whose first forces reach 0.15 eV/Å (rms) is also tested by a step off it.", "The values leave out spin–orbit coupling.", "The remaining notes are on the crystal's structure and ground state.", "With spin–orbit coupling a gap in r²SCAN is usually too narrow, so it needn't be nearer the real one than the gap without."], "caution": "Some of these results are doubtful; see the notes after them.", "values": {"barrier_eV": 0.62, "path_crosses_the_crystal": "in all three directions", "hops_calculated_in_DFT": [{"between": "form A and form B", "length_Å": 1.65, "saddle_above_the_lowest_form_eV": 0.62}], "energy_above_the_lowest_form_eV": {"form A": 0.0, "form B": 0.55}, "neighbours_of_the_moving_ion": {"at_the_limiting_saddle": "1 Sn at 2.13 Å and 3 Ca at 2.14 to 2.48 Å", "nearest_other_atom_there": "O at 2.82 Å", "nearest_Sn_there_had_they_not_moved": "1.74 Å"}, "size_correction_in_the_barrier_eV": 0.02, "by_the_learned_potential_alone": {"barrier_eV": 0.62, "energies_along_the_limiting_hop_without_size_correction_eV": [0.0, 0.08, 0.3, 0.5, 0.61, 0.56, 0.53], "limiting_hop_bows_by_Å": 0.3}}, "structure": {"cell": {"a": 4.817}, "sites": [["Ca", "3c", 0, 0.5, 0.5], ["Sn", "1a", 0, 0, 0], ["O", "1b", 0.5, 0.5, 0.5]], "relaxed_in": "r²SCAN", "starting_structure": "a measured one from the Crystallography Open Database"}, "ground_state": {"method": "r²SCAN", "program": "dft", "energy_above_hull_meV_per_atom": 0, "magnetic_order": "none"}, "notes_on_the_results": {"notes": ["The supercell has 80 atoms and repeats every 13.6 Å, with the crystal's lattice held. The interstitial is made by adding O²⁻, against a uniform background charge, so no polaron goes with it. The crystal's gap is too narrow to tell whether the interstitial keeps that charge, or passes some of it to the bands.", "As the potential relaxes it, without DFT, the interstitial can rest in several forms. Form A is at (0.00, 0.00, 0.39), with 1 Sn at 2.17 Å and 4 Ca at 2.35 Å. Form B, which is 0.52 eV higher, is at (0.21, 0.21, 0.21), with 1 Sn at 2.06 Å and 3 Ca at 2.21 Å.", "The path also needs 1 other kind of hop, with a lower saddle, which this calculation left to the potential.", "On the potential's interstitial and saddle, r²SCAN found forces of 0.10 eV/Å (rms). Relaxing them in r²SCAN moved atoms by up to 0.08 Å. That took 1 step for the interstitial and 1 step for the saddle.", "In the supercell the potential has 0.61 eV for the saddle that limits its own easiest path, and on the same structures, with no atom moved, a second potential, PET-OMat, has 0.52 eV.", "The search follows a limited number of forms and hops, and can miss a lower path. Of 3 candidate hops, 2 were followed to a saddle.", "The remaining notes are on the crystal's structure and ground state.", "In r²SCAN, a gap as narrow as this crystal's is often half the real one, or less."]}, "run_times": {"this_property": ["The learned potential PET-MAD, relaxations and nudged elastic bands for an interstitial's hops (81 atoms, at least 2 paths, minima and saddles relaxed again with 321 atoms): 2.2 min on 16 vCPUs (Intel Xeon).", "The learned potential PET-MAD, finite-difference Hessian to precondition DFT's steps, 3 runs (81 atoms): 81 to 85 s each on 4 vCPUs (AMD EPYC), summing to 4.2 min.", "r²SCAN single point, 5 runs (81 atoms, 4 k-points, charged cell): 67 s to 3.5 min each on 4 vCPUs, summing to 10 min.", "r²SCAN single point, 2 runs (81 atoms, 4 k-points, charged cell): 29 to 34 s each on 16 vCPUs (AMD EPYC).", "Together these used 1.8 vCPU-hours."]}}